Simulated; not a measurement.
{"formula": "Cu2AuPSe4", "space_group": "I-42m", "property": "surface energy and work function", "of": {"face": "(1 1 0)", "termination": "half a plane of Cu, with Se at 0.20 Å beneath it as cut"}, "method": {"name": "r²SCAN on a slab", "program": "dft"}, "notes": ["The cut leaves half of one plane on each side, and a face that ends in a whole plane can have very different values.", "The cut breaks 9.4 Cu–Se (2.40 Å) and 4.7 Au–Se (2.61 Å) bonds per nm², for the two new faces together.", "The slab is bare and stoichiometric. A learned potential (PET-OMat) chose its cut and starting positions, from which r²SCAN relaxed it.", "The values leave out spin–orbit coupling.", "The remaining notes are on the crystal's structure and ground state.", "The ground state's two gaps alone don't show whether spin–orbit coupling has inverted the bands.", "r²SCAN puts Cu's and Ag's filled d levels too high, so such a compound's gap is typically 0.6 to 1.1 eV too narrow, and can close."], "caution": "Some of these results are doubtful; see the notes after them.", "structure": {"cell": {"a": 5.71, "c": 10.594}, "sites": [["Cu", "4d", 0, 0.5, 0.25], ["Au", "2a", 0, 0, 0], ["P", "2b", 0, 0, 0.5], ["Se", "8i", 0.2255, 0.2255, 0.3706]], "relaxed_in": "r²SCAN", "starting_structure": "a calculated one from the Alexandria database", "slab": {"atoms": 24, "thickness_A": 12.1, "surface_cell": {"a": 6.66, "b": 6.66, "gamma": 105.4}}}, "values": {"surface_energy_J_per_m2": null, "work_function_eV": null}, "ground_state": {"method": "r²SCAN", "program": "dft", "energy_above_hull_meV_per_atom": 58, "magnetic_order": "none"}, "notes_on_the_results": {"notes": ["More than 3.5 Å below the face, neighbouring atoms move 0.5 Å against each other as the slab relaxes, so it may no longer be a piece of this crystal. So its figures are unreliable, and none is given as a value."], "on_the_method": {"known_error": "None applies, since it gives no value."}}, "run_times": {"this_property": ["The learned potential PET-OMat, first guess at the structure, which DFT may not use (8 atoms): 6 s on 4 vCPUs (AMD EPYC).", "The learned potential PET-OMat, screening and relaxations of candidate slabs, 3 runs (at most 112 atoms): from 66 s (1 face) to 6.4 min (13 faces) on 16 vCPUs (AMD EPYC), summing to 8.7 min.", "r²SCAN relaxation in a fixed cell, 4 runs (cell with vacuum): from 34 s (24 atoms, 49 k-points, 5 steps) to 3.0 min (48 atoms, 21 k-points, 12 steps) on 16 vCPUs, summing to 6.7 min.", "r²SCAN single point, 5 runs: from 35 s (16 atoms, 650 k-points) to 2.2 min (24 atoms, 81 k-points, cell with vacuum) on 16 vCPUs, summing to 5.4 min.", "r²SCAN single point, 2 runs (8 atoms): 2.7 min (1,300 k-points) and 2.9 min (1,377 k-points) on 4 vCPUs (Intel Xeon).", "r²SCAN single point with band energies (24 atoms, 100 k-points, bands at 28 k-points, cell with vacuum): 45 s on 16 vCPUs (AMD EPYC).", "Together these used 6.1 vCPU-hours.", "These runs were for 4 cuts of its faces together."]}}